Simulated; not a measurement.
{"title": "On α-AlF₃(01-12) at its fivefold site, SiCl₂(CH₃)₂ hands one Cl to one Al atom, and leaves with one of the surface's halogen atoms", "sort": "barrier of a ligand exchange", "process": "A model of a step in thermal atomic layer etching. Materials and reagents are varied systematically, so this pair needn't be a known or workable etch.", "equation": "F* + SiCl₂(CH₃)₂ → Cl* + SiFCl(CH₃)₂", "notation": "A star marks what is bound to the surface. Each gas is the one written molecule, though some would condense or form dimers, as those of Al and Ga do strongly.", "surface": "α-AlF₃(01-12) at its fivefold site. The reacting atom is one of the top Al atoms, chosen for its low coordination. It starts with 5 F as neighbours, of which no F is terminal. Only paths that hand the ligand to that atom were searched.", "series": [{"series": "On fluorides and fluorinated surfaces, SiCl₂(CH₃)₂ hands one Cl to a metal atom, and leaves with one of the surface's halogen atoms", "what_changes": "the surface", "here": "α-AlF₃(01-12) at its fivefold site"}, {"series": "On surfaces of AlF₃, SiCl₂(CH₃)₂ hands one Cl to a metal atom, and leaves with one of the surface's halogen atoms", "what_changes": "the face or the site", "here": "α-AlF₃(01-12) at its fivefold site"}, {"series": "On the fivefold site of the (01-12) face of a trifluoride of corner-sharing octahedra, SiCl₂(CH₃)₂ hands one Cl to a metal atom, and leaves with one of the surface's halogen atoms", "what_changes": "the compound", "here": "AlF₃"}, {"series": "On α-AlF₃(01-12) at its fivefold site, a reagent hands one Cl to one Al atom, and leaves with one of the surface's halogen atoms", "what_changes": "the reagent", "here": "SiCl₂(CH₃)₂"}, {"series": "On α-AlF₃(01-12) at its fivefold site, a compound of Si hands one Cl to one Al atom, and leaves with one of the surface's halogen atoms", "what_changes": "the ligands that stay", "here": "SiCl₂(CH₃)₂"}], "method": {"slab": "The slab was cut from the crystal, at r²SCAN+rVV10's lattice, as a stoichiometric and nonpolar one whose ending the learned potential PET-MAD chose. Both its sides were relaxed in r²SCAN+rVV10 before its lowest atoms were held. For this record DFT relaxed all but the 56 held atoms of the slab's 192 (Al₄₈F₁₄₄), in a periodic cell of 13.87 by 13.87 Å at 88° (1.92 nm²) that is 27.5 Å high.", "dft": "Plane-wave PAW DFT, with a cutoff of 570 eV (around which the plane waves fade out), the Γ point alone, Gaussian smearing of 0.02 eV and a dipole correction. Each gas is one molecule in a box, at the same cutoff. Structures were converged on r²SCAN+rVV10's own forces, to 0.03 eV/Å unless a doubt says otherwise, by our optimiser, in which a learned potential only chooses the next point. Each energy is then a single point with a search for lower electronic states, magnetic ones included. The values in HSE06-D3(BJ), rev-vdW-DF2, RPBE and ωB97M-V are such single points on r²SCAN+rVV10's structures, and not those methods' own minima or saddles. RPBE has no dispersion term, so can put a state that dispersion binds, as it does a large adsorbed molecule, far too high.", "search": "Paths were searched with the potential PET-MAD (PET-MAD-S 1.6, learned from r²SCAN without spin), with D3(BJ) added. From 32 choices of reacting atoms it relaxed 221 poses with the bonds half made, tried to climb from 44 of them to saddles, and drove the bonds from 20 other starts, and found 33 paths, repeats included. The choices were of these sorts: Si goes to a terminal F that isn't bonded to that Al atom; Si goes to a bridging F of the same Al atom; Si goes to a bridging F that isn't bonded to that Al atom. 4 of the lowest paths were then tried in DFT. The record gives one that runs downhill from the gas if there is one, and otherwise the lowest, preferring those without side reactions. Each saddle has a negative curvature in DFT, and was followed down on both sides. A lower path, or another reaction altogether, may exist. Any barrier between the gas and the path's start wasn't searched for in DFT. Where a path's products lie above its saddle, it was ranked mostly by their energy in the potential. The potential also searched for deeper bound states, from about 30 starts in which the ligand had already passed.", "zero_point_terms": "They are harmonic, from the vibrations of 19 atoms at and around the reacting bonds, with all the others held.", "warnings": "The optimiser's points go through the program's interface for dynamics, which can warn of a trajectory's energy whenever the search jumps to an unrelated structure. A real change of electronic state at a given structure shows against its single point, and is then listed as a doubt."}, "known_errors": ["This sort missed our check against the temperatures at which chlorosilanes begin to exchange Cl for F on fluoride powders, which tests only an order. Over 14 cases, the path's highest point over the free reagent in r²SCAN+rVV10 put 16 of 22 like pairs (73%) in the measured order, where the mark was 75% and chance gives 50%. No other reagent or sort of surface was tested. Si(CH₃)₄, which doesn't react, lay above SiCl₄ on 5 of the 5 fluorides that have both values, where the mark was 5 of 6. No single step's measured barrier was found.", "A search with twice the effort and another seed led DFT to a highest saddle or a product over 0.1 eV lower in 8 of 28 repeated cases (by up to 1.19 eV), and to another sort of outcome in 3. On bare oxides alone, it found a lower one in 4 of 7. A finer k-mesh changed 14 cases' energies by 0.003 eV on average (0.4% of their mean size), and by at most 0.01.", "Molecules and crystals passed our check of the changes between like cases, against measured or tabulated enthalpies, which include the vibrations that these energies lack. r²SCAN+rVV10's mean errors, with their shares of the enthalpies' mean size, were 0.17 eV (5%) for 19 sublimations of halides, 0.10 eV (9%) for 13 gaseous dimers and adducts, 0.31 eV (33%) for 9 gas reactions that each exchange two to four F for Cl (half of it from InF₃ alone) and 0.33 eV (35%) for 4 reactions that form gaseous acetylacetonates. In the first two groups its values mostly lie above the enthalpies. On r²SCAN+rVV10's structures the four shares were 4, 8, 50 and 52% in HSE06-D3(BJ); 11, 10, 39 and 46% in rev-vdW-DF2; 43, 42, 41 and 53% in RPBE; 4, 5, 35 and 24% in ωB97M-V.", "Energies are electronic ones, extrapolated to no smearing, with no zero-point, thermal or entropy terms and no spin–orbit coupling. They hold for this slab and coverage, and the slab's size wasn't varied for this case."], "reacting_bonds": {"site_and_mechanism": "Si goes to a terminal F that isn't bonded to that Al atom", "bonds_to_form": ["Cl195–Al16", "Si193–F178"], "bonds_to_break": ["Si193–Cl195"]}, "outcome": "One saddle was found on the path. This path's largest rise is from the path's end to the products apart. Off this path, a larger rise is the leaving molecule's desorption (with any later settling of the surface), after the exchange, from the most strongly bound state that a separate search found.", "values": [{"quantity": "barrier", "definition": "The energy of the saddle less that of the adsorbed complex. The path itself starts 0.08 eV above the latter, and no barrier between those two was calculated.", "eV": {"r²SCAN+rVV10": 0.32, "HSE06-D3(BJ)": 0.38, "rev-vdW-DF2": 0.36, "RPBE": 0.54, "ωB97M-V": 0.32}, "agreement": "The slab's 4 methods with dispersion span 0.06 eV, or 19% of r²SCAN+rVV10's value.", "zero_point_term_to_add_eV": {"r²SCAN+rVV10": 0.01}}, {"quantity": "saddle's energy from the gas", "definition": "The energy of the saddle less that of the reactants apart. It's negative where the saddle lies below the gas's level.", "eV": {"r²SCAN+rVV10": -0.7, "HSE06-D3(BJ)": -0.58, "rev-vdW-DF2": -0.49, "RPBE": 0.64, "ωB97M-V": -0.68}, "agreement": "The slab's 4 methods with dispersion agree on the sign, and span 0.21 eV, or 30% of r²SCAN+rVV10's value. RPBE, without dispersion, has the opposite sign to r²SCAN+rVV10.", "zero_point_term_to_add_eV": {"r²SCAN+rVV10": 0.03}}, {"quantity": "reverse barrier", "definition": "The energy of the saddle less that of the path's end.", "eV": {"r²SCAN+rVV10": 0.5, "HSE06-D3(BJ)": 0.46, "rev-vdW-DF2": 0.39, "RPBE": 0.2, "ωB97M-V": 0.53}, "agreement": "The slab's 4 methods with dispersion span 0.14 eV, or 28% of r²SCAN+rVV10's value.", "zero_point_term_to_add_eV": {"r²SCAN+rVV10": -0.02}}, {"quantity": "largest rise", "definition": "Each method's own largest rise from one state to a later one, between the reactants and the products, among the path's states that it calculated. In r²SCAN+rVV10 it's from the path's end to the products apart.", "eV": {"r²SCAN+rVV10": 1.08, "HSE06-D3(BJ)": 0.92, "rev-vdW-DF2": 0.79, "RPBE": 0.64, "ωB97M-V": 1.07}, "agreement": "The slab's 4 methods with dispersion span 0.29 eV, or 27% of r²SCAN+rVV10's value.", "zero_point_term_to_add_eV": {"r²SCAN+rVV10": -0.05}}, {"quantity": "adsorption energy", "definition": "The energy of the adsorbed complex less that of the reactants apart. It's negative where the gas binds, before it reacts. Only places near the reacting sites were searched.", "eV": {"r²SCAN+rVV10": -1.02, "HSE06-D3(BJ)": -0.96, "rev-vdW-DF2": -0.84, "RPBE": 0.09, "ωB97M-V": -1.0}, "agreement": "The slab's 4 methods with dispersion agree on the sign, and span 0.18 eV, or 18% of r²SCAN+rVV10's value. RPBE, without dispersion, has the opposite sign to r²SCAN+rVV10.", "zero_point_term_to_add_eV": {"r²SCAN+rVV10": 0.02}}, {"quantity": "reaction energy", "definition": "The energy of the products apart less that of the reactants apart. It's negative where the step releases energy. The surface after was relaxed from this path's end, and may not be in its lowest form.", "eV": {"r²SCAN+rVV10": -0.12, "HSE06-D3(BJ)": -0.12, "rev-vdW-DF2": -0.08, "RPBE": 0.01, "ωB97M-V": -0.14}, "agreement": "The slab's 4 methods with dispersion agree on the sign, and span 0.06 eV, or 50% of r²SCAN+rVV10's value.", "zero_point_term_to_add_eV": {"r²SCAN+rVV10": 0.0}}, {"quantity": "reaction energy before anything leaves", "definition": "The energy of the path's end less that of the reactants apart.", "eV": {"r²SCAN+rVV10": -1.2, "HSE06-D3(BJ)": -1.04, "rev-vdW-DF2": -0.87, "RPBE": 0.43, "ωB97M-V": -1.21}, "agreement": "The slab's 4 methods with dispersion agree on the sign, and span 0.34 eV, or 28% of r²SCAN+rVV10's value. RPBE, without dispersion, has the opposite sign to r²SCAN+rVV10.", "zero_point_term_to_add_eV": {"r²SCAN+rVV10": 0.05}}, {"quantity": "desorption energy of what leaves", "definition": "The energy of the products apart less that of the path's end. It includes the surface's relaxation afterwards, and no barrier to it was searched for.", "eV": {"r²SCAN+rVV10": 1.08, "HSE06-D3(BJ)": 0.92, "rev-vdW-DF2": 0.79, "RPBE": -0.42, "ωB97M-V": 1.07}, "agreement": "The slab's 4 methods with dispersion agree on the sign, and span 0.29 eV, or 27% of r²SCAN+rVV10's value. RPBE, without dispersion, has the opposite sign to r²SCAN+rVV10.", "zero_point_term_to_add_eV": {"r²SCAN+rVV10": -0.05}}, {"quantity": "energy of the deepest bound state that a separate search found", "definition": "From the reactants apart. The potential proposed it, and DFT relaxed it. The way into it wasn't calculated. In it the exchange is done, and the molecule that is to leave is still adsorbed. It has the bonds Al18–Cl195 2.15, Al44–F178 1.85, F178–Si193 1.70, Si193–Cl194 2.03, Si193–C196 1.83 and Si193–C200 1.83 Å.", "eV": {"r²SCAN+rVV10": -1.72, "HSE06-D3(BJ)": -1.62, "rev-vdW-DF2": -1.44, "RPBE": -0.46, "ωB97M-V": -1.72}, "agreement": "The slab's 4 methods with dispersion agree on the sign, and span 0.28 eV, or 16% of r²SCAN+rVV10's value. RPBE, without dispersion, has the same sign as r²SCAN+rVV10."}, {"quantity": "rise from that state", "definition": "The energy of the leaving gas and the surface after the step, less that state's. It is the leaving molecule's desorption (with any later settling of the surface), after the exchange, from the most strongly bound state that a separate search found. It matters only if the molecule reaches that state. The other values count from the path's own states.", "eV": {"r²SCAN+rVV10": 1.6, "HSE06-D3(BJ)": 1.5, "rev-vdW-DF2": 1.36, "RPBE": 0.46, "ωB97M-V": 1.57}, "agreement": "The slab's 4 methods with dispersion span 0.24 eV, or 15% of r²SCAN+rVV10's value."}], "rate_constants": {"about": "log₁₀ of rates in s⁻¹ over one saddle at one site, by harmonic transition-state theory. Each takes its method's energies, and r²SCAN+rVV10's quantum vibrations of the atoms that the zero-point terms cover, with those under 50 cm⁻¹ raised to that. The spread is that of the methods with dispersion. It isn't the whole error, since tunnelling, other paths, anharmonic motion and the other atoms' entropy are left out. None is given where a barrier is too low for the theory, or from a molecule that the method binds by under 3kT. They haven't been checked against measurements, and aren't rates of growth or etching.", "tables": [{"of": "From the gas over the saddle. It's for a free site and an ideal gas at 1 Torr, and holds while adsorbed molecules mostly desorb again. None is given where they would mostly fill the site. The products lie above this saddle, so the whole step can be far slower.", "rates": [{"celsius": 250, "log10_per_second": {"r²SCAN+rVV10": null, "HSE06-D3(BJ)": null, "rev-vdW-DF2": 3.8, "RPBE": -7.0, "ωB97M-V": null}}, {"celsius": 350, "log10_per_second": {"r²SCAN+rVV10": null, "HSE06-D3(BJ)": 4.0, "rev-vdW-DF2": 3.2, "RPBE": -5.9, "ωB97M-V": null}}]}, {"of": "From the adsorbed complex over the saddle. The molecule can desorb instead, so this doesn't rank gases by how readily they react. The products lie above this saddle, so the whole step can be far slower.", "rates": [{"celsius": 150, "log10_per_second": {"r²SCAN+rVV10": 8.1, "HSE06-D3(BJ)": 7.4, "rev-vdW-DF2": 7.7, "RPBE": null, "ωB97M-V": 8.1}, "spread_in_decades": 0.7}, {"celsius": 250, "log10_per_second": {"r²SCAN+rVV10": 8.9, "HSE06-D3(BJ)": 8.3, "rev-vdW-DF2": 8.5, "RPBE": null, "ωB97M-V": 8.8}, "spread_in_decades": 0.6}, {"celsius": 350, "log10_per_second": {"r²SCAN+rVV10": 9.4, "HSE06-D3(BJ)": 8.9, "rev-vdW-DF2": 9.1, "RPBE": null, "ωB97M-V": 9.3}, "spread_in_decades": 0.5}]}, {"of": "Backwards from the path's end over the saddle. The molecule can desorb instead, so this doesn't rank gases by how readily they react.", "rates": [{"celsius": 150, "log10_per_second": {"r²SCAN+rVV10": 7.1, "HSE06-D3(BJ)": 7.6, "rev-vdW-DF2": 8.5, "RPBE": null, "ωB97M-V": 6.7}, "spread_in_decades": 1.8}, {"celsius": 250, "log10_per_second": {"r²SCAN+rVV10": 8.2, "HSE06-D3(BJ)": 8.7, "rev-vdW-DF2": 9.4, "RPBE": null, "ωB97M-V": 7.9}, "spread_in_decades": 1.5}, {"celsius": 350, "log10_per_second": {"r²SCAN+rVV10": 9.0, "HSE06-D3(BJ)": 9.4, "rev-vdW-DF2": 10.0, "RPBE": null, "ωB97M-V": 8.8}, "spread_in_decades": 1.2}]}]}, "notes": ["Once the gas had left, the ligand moved to another atom, from Al16 to Al18.", "Where two minima follow each other on the path, the saddle between them wasn't located. They can differ in conformation or in bonding.", "Si193–Cl195 parted between intermediate 1 and the path's end, along a rough scan that rose by 0.03 eV at most and stayed below the highest saddle."], "states": {"about": "All of these are r²SCAN+rVV10's, unless a key names another method. An atom's number is its place in the cell, and a bonded neighbour is any atom within about 1.3 times the sum of the covalent radii, which at a saddle can be a mere contact. Energies count from the surface before the step, with any arriving gas far away. An imaginary wavenumber is from DFT's curvature along a direction that the optimiser's model gave, so its size is a lower limit. A slab's gap and edges are those of the whole thin slab at its k-points, surface states and underside included, so they aren't the material's own. Where a molecule has no bound empty level, its LUMO is a state of its box. The dipole is the whole cell's, and is positive where its positive end is on top.", "in_order": [{"state": "the surface before the step", "is": "a minimum", "bonded_neighbours_Å": {"Al16": "F102 1.73, F103 1.75, F101 1.76, F100 1.76, F104 1.76", "F178": "Al18 1.66"}, "bader_charges_e": {"Al16": 2.66, "F178": -0.87}, "gap_eV": {"r²SCAN+rVV10": 6.76, "HSE06-D3(BJ)": 8.19}, "band_edges_from_the_vacuum_eV": {"r²SCAN+rVV10": {"highest_filled": -10.18, "lowest_empty": -3.42}, "HSE06-D3(BJ)": {"highest_filled": -11.36, "lowest_empty": -3.17}}, "dipole_e_Å": 0.0}, {"state": "the arriving gas", "is": "a molecule of SiC₂H₆Cl₂", "lengths_Å": {"Si193–Cl195": 2.06}, "bonded_neighbours_Å": {"Si193": "C196 1.85, C200 1.85, Cl194 2.06, Cl195 2.06", "Cl195": "Si193 2.06"}, "bader_charges_e": {"Si193": 2.97, "Cl195": -0.79}, "homo_lumo_gap_eV": {"r²SCAN+rVV10": 7.34, "HSE06-D3(BJ)": 7.61}}, {"state": "the adsorbed complex", "is": "a minimum off the path, the lowest that was found with the gas whole, which may lie at another site", "energy_eV": -1.02, "lengths_Å": {"Si193–Cl195": 2.04, "Cl194–Al16": 2.41, "Cl194–F183": 2.92}, "bonded_neighbours_Å": {"Al16": "F101 1.78, F103 1.78, F100 1.79, F104 1.79, F102 1.81, Cl194 2.41", "F183": "Al45 1.66", "Si193": "C196 1.83, C200 1.83, Cl195 2.04, Cl194 2.16", "Cl194": "Si193 2.16, Al16 2.41", "Cl195": "Si193 2.04"}, "bader_charges_e": {"Al16": 2.65, "F183": -0.87, "Si193": 2.94, "Cl194": -0.78, "Cl195": -0.77, "sum over the atoms from the gas": 0.08}, "gap_eV": {"r²SCAN+rVV10": 5.48, "HSE06-D3(BJ)": 6.37}, "dipole_e_Å": 0.65, "other_bonds_since_the_reactants": "Al16–Cl194 formed"}, {"state": "the path's start", "is": "a minimum", "energy_eV": -0.94, "lengths_Å": {"Cl195–Al16": 4.61, "Si193–F178": 3.85, "Si193–Cl195": 2.03}, "other_bonds_since_the_reactants": "Al17–Cl194 formed"}, {"state": "the saddle", "is": "a saddle", "energy_eV": -0.7, "lengths_Å": {"Cl195–Al16": 2.84, "Si193–F178": 2.41, "Si193–Cl195": 2.14}, "angles_deg": {"Si193–Cl195–Al16": 124, "Cl195–Si193–F178": 75}, "imaginary_wavenumber_per_cm": 56, "bonded_neighbours_Å": {"Al16": "F103 1.75, F102 1.76, F101 1.77, F100 1.77, F104 1.78, Cl195 2.84", "F178": "Al18 1.69", "Si193": "C196 1.84, C200 1.84, Cl195 2.14, Cl194 2.21", "Cl195": "Si193 2.14, Al16 2.84"}, "bader_charges_e": {"Al16": 2.65, "F178": -0.88, "Si193": 2.9, "Cl195": -0.76}, "gap_eV": {"r²SCAN+rVV10": 5.74, "HSE06-D3(BJ)": 6.62}, "dipole_e_Å": 1.03, "other_bonds_since_the_reactants": "Al17–Cl194 formed"}, {"state": "intermediate 1", "is": "a minimum", "energy_eV": -1.0, "lengths_Å": {"Cl195–Al16": 2.43, "Si193–F178": 1.75, "Si193–Cl195": 2.33}, "other_bonds_since_the_reactants": "Al17–Cl194 formed"}, {"state": "the path's end", "is": "a minimum", "energy_eV": -1.2, "lengths_Å": {"Cl195–Al16": 2.18, "Si193–F178": 1.68, "Si193–Cl195": 3.55}, "bonded_neighbours_Å": {"Al16": "F101 1.79, F103 1.81, F100 1.81, F104 1.87, F102 1.88, Cl195 2.18", "F178": "Si193 1.68, Al18 1.88", "Si193": "F178 1.68, C200 1.82, C196 1.83, Cl194 2.09", "Cl195": "Al16 2.18"}, "bader_charges_e": {"Al16": 2.63, "F178": -0.91, "Si193": 3.03, "Cl195": -0.81}, "gap_eV": {"r²SCAN+rVV10": 4.89, "HSE06-D3(BJ)": 5.82}, "dipole_e_Å": 1.28, "other_bonds_since_the_reactants": "Al17–Cl194 formed"}, {"state": "the surface after the step", "is": "a minimum", "lengths_Å": {"Cl195–Al16": 3.81}, "bonded_neighbours_Å": {"Al16": "F102 1.73, F103 1.75, F100 1.76, F101 1.76, F104 1.77", "Cl195": "Al18 2.14"}, "bader_charges_e": {"Al16": 2.66, "Cl195": -0.81}, "gap_eV": {"r²SCAN+rVV10": 5.26, "HSE06-D3(BJ)": 6.19}, "band_edges_from_the_vacuum_eV": {"r²SCAN+rVV10": {"highest_filled": -8.7, "lowest_empty": -3.43}, "HSE06-D3(BJ)": {"highest_filled": -9.37, "lowest_empty": -3.18}}, "dipole_e_Å": -0.01, "other_bonds_since_the_reactants": "Al18–Cl195 formed"}, {"state": "the leaving gas", "is": "a molecule of SiC₂H₆ClF", "lengths_Å": {"Si193–F178": 1.6}, "bonded_neighbours_Å": {"F178": "Si193 1.60", "Si193": "F178 1.60, C196 1.84, C200 1.84, Cl194 2.06"}, "bader_charges_e": {"F178": -0.87, "Si193": 3.08}, "homo_lumo_gap_eV": {"r²SCAN+rVV10": 7.42, "HSE06-D3(BJ)": 7.71}}]}, "structures": {"about": "Positions in Å of the reacting groups and the atoms that hold them, with the vacuum along +z. The minima and saddles are r²SCAN+rVV10's. The slab is periodic in its plane, so two bonded atoms may be printed a cell apart.", "the path's start": "Al16 10.92 3.88 14.52; Al17 7.36 0.39 14.72; Al18 10.84 0.40 14.90; F100 12.66 4.11 14.42; F101 10.79 5.53 15.13; F102 10.51 4.21 12.87; F103 9.29 3.56 15.10; F104 11.22 2.15 14.39; F178 10.66 0.84 16.49; Si193 7.50 1.36 18.62; Cl194 7.82 -0.08 17.05; Cl195 9.04 2.69 18.56; C196 7.64 0.29 20.11; H197 7.54 0.90 21.01; H198 6.85 -0.47 20.11; H199 8.61 -0.21 20.14; C200 5.88 2.17 18.34; H201 5.10 1.44 18.09; H202 5.59 2.69 19.25; H203 5.96 2.91 17.54", "the saddle": "Al16 10.90 3.84 14.63; Al17 7.38 0.42 14.70; Al18 10.86 0.35 14.84; F100 12.65 4.08 14.50; F101 10.75 5.52 15.14; F102 10.57 4.16 12.93; F103 9.21 3.53 14.96; F104 11.22 2.10 14.45; F178 10.68 0.63 16.49; Si193 9.38 1.73 18.19; Cl194 7.96 0.40 17.13; Cl195 10.65 3.25 17.40; C196 10.36 0.62 19.29; H197 10.83 1.24 20.06; H198 9.68 -0.07 19.79; H199 11.12 0.06 18.76; C200 8.13 2.74 19.10; H201 7.45 2.09 19.64; H202 8.65 3.39 19.81; H203 7.56 3.36 18.41", "the path's end": "Al16 11.02 3.85 14.82; Al17 7.33 0.37 14.64; Al18 10.86 0.37 14.74; F100 12.74 4.13 14.34; F101 10.72 5.60 15.02; F102 10.62 4.10 13.01; F103 9.26 3.49 15.02; F104 11.22 2.04 14.37; F178 10.48 0.76 16.54; Si193 9.52 0.75 17.92; Cl194 7.81 -0.17 17.13; Cl195 11.51 3.51 16.92; C196 10.38 -0.43 19.01; H197 9.79 -0.63 19.91; H198 10.58 -1.38 18.51; H199 11.34 0.00 19.33; C200 9.01 2.37 18.57; H201 8.22 2.15 19.30; H202 9.83 2.87 19.07; H203 8.59 3.03 17.81", "the deeper bound state": "Al16 10.92 3.88 14.52; Al18 10.81 0.41 14.91; Al44 14.59 7.29 14.67; F100 12.66 4.08 14.42; F101 10.79 5.51 15.15; F102 10.51 4.21 12.87; F103 9.29 3.56 15.08; F104 11.19 2.13 14.37; F178 15.02 6.96 16.44; Si193 15.00 6.97 18.14; Cl194 16.37 5.57 18.63; Cl195 10.45 0.97 16.95; C196 15.53 8.66 18.59; H197 14.89 9.42 18.13; H198 15.49 8.79 19.67; H199 16.56 8.83 18.25; C200 13.29 6.47 18.58; H201 13.17 6.53 19.67; H202 12.56 7.13 18.12; H203 13.11 5.45 18.26"}, "run_times": ["search for a molecule's low forms with the learned potential OrbMol-v2, 2 runs (11 atoms): 19 s each on 8 vCPUs (AMD EPYC).", "search for the step's paths with the learned potential PET-MAD and D3(BJ) (203 atoms): 8,549 s on 16 vCPUs (AMD EPYC).", "r²SCAN+rVV10 relaxation, with the learned potential PET-MAD choosing the steps, 13 runs (192 to 203 atoms): 61 to 256 s each on 16 vCPUs (AMD EPYC, Intel Xeon).", "r²SCAN+rVV10 single point, with a search for lower electronic states, 17 runs (192 to 203 atoms): 75 to 244 s each on 16 vCPUs (AMD EPYC, Intel Xeon).", "r²SCAN+rVV10 relaxation of a molecule in the DFT code, with the learned potential PET-MAD choosing the steps, 3 runs (11 atoms): 19 to 34 s each on 8 vCPUs (AMD EPYC).", "r²SCAN+rVV10 single point of a molecule in the DFT code, with a search for lower electronic states, 5 runs (11 atoms): 28 to 81 s each on 8 vCPUs (AMD EPYC, Intel Xeon).", "r²SCAN+rVV10 search for saddles and their ends in the DFT code, with the learned potential PET-MAD choosing the steps (203 atoms): 3,104 s on 16 vCPUs (AMD EPYC).", "rev-vdW-DF2 single point of a molecule in the DFT code, with a search for lower electronic states, 4 runs (11 atoms): 22 to 32 s each on 8 vCPUs (AMD EPYC).", "RPBE single point of a molecule in the DFT code, with a search for lower electronic states, 4 runs (11 atoms): 12 to 16 s each on 8 vCPUs (AMD EPYC).", "HSE06-D3(BJ) single point of a molecule in the DFT code, with a search for lower electronic states, 4 runs (11 atoms): 33 to 40 s each on 8 vCPUs (AMD EPYC).", "ωB97M-V single point of a molecule in the DFT code, with a search for lower electronic states, 2 runs (11 atoms): 68 to 112 s each on 8 vCPUs (AMD EPYC).", "rev-vdW-DF2 single point, with a search for lower electronic states, 4 runs (192 to 203 atoms): 48 to 84 s each on 16 vCPUs (AMD EPYC).", "RPBE single point, with a search for lower electronic states, 4 runs (192 to 203 atoms): 39 to 64 s each on 16 vCPUs (AMD EPYC).", "HSE06-D3(BJ) single point, with a search for lower electronic states, 2 runs (192 to 203 atoms): 21 to 27 s each on one H100.", "ωB97M-V single point, with a search for lower electronic states, 3 runs (192 atoms): 36 to 45 s each on one H200.", "rev-vdW-DF2 single points on 4 structures in the DFT code, with a search for lower electronic states (203 atoms): 443 s on 16 vCPUs (AMD EPYC).", "RPBE single points on 4 structures in the DFT code, with a search for lower electronic states (203 atoms): 1,118 s on 16 vCPUs (Intel Xeon).", "HSE06-D3(BJ) single points on 4 structures in the DFT code, with a search for lower electronic states (203 atoms): 2,001 s on 16 vCPUs (AMD EPYC).", "a run of the DFT code that needed more memory (203 atoms): 2,258 s on 16 vCPUs (AMD EPYC).", "ωB97M-V single points on 4 structures in the DFT code, with a search for lower electronic states (203 atoms): 5,736 s on 32 vCPUs (Intel Xeon).", "r²SCAN+rVV10 force constants by finite differences in the DFT code, 5 runs (192 to 203 atoms): 507 to 1,834 s each on 16 vCPUs (AMD EPYC).", "r²SCAN+rVV10 force constants by finite differences in the DFT code, 2 runs (11 atoms): 260 to 385 s each on 8 vCPUs (AMD EPYC).", "search for bound states with the learned potential PET-MAD and D3(BJ) (203 atoms): 483 s on 16 vCPUs (Intel Xeon).", "ωB97M-V single point, with a search for lower electronic states (203 atoms): 53 s on one H100.", "HSE06-D3(BJ) single point, with a search for lower electronic states, 2 runs (192 atoms): 16 to 17 s each on one H200.", "search for low forms with the learned potential PET-MAD and D3(BJ) (192 atoms): 3,221 s on 16 vCPUs (AMD EPYC).", "r²SCAN+rVV10 relaxation of a molecule in the DFT code, with the learned potential OrbMol-v2 choosing the steps, 2 runs (11 atoms): 19 to 20 s each on 16 vCPUs (AMD EPYC).", "a run of the DFT code that needed more memory, 2 runs (11 atoms): 52 to 53 s each on 8 vCPUs (AMD EPYC).", "ωB97M-V single point of a molecule in the DFT code, with a search for lower electronic states, 2 runs (11 atoms): 19 to 21 s each on one H200."]}